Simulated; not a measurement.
{"material": "amorphous P₀.₉Ca₀.₁O₂.₃₅ on GaN", "family": "amorphous insulators on GaN and silicon carbide", "design": {"channel": "GaN", "host": "P", "guest": "Ca", "share": 0.1, "nitrogen": 0}, "what": "one cell of amorphous P₀.₉Ca₀.₁O₂.₃₅", "formula": "Ca3O78P30", "method": "Quenched from the melt with the learned potential PET-MAD, which also gave the vibrations, and relaxed with its cell in r²SCAN (our DFT code). The gap with vibrations is from one snapshot, so its difference from the gap at rest is noisy. A gap is at Γ. It passes over one filled level for every 20 anions, and up to as many empty ones that are spread over fewer than ten atoms. The optical permittivity is from r²SCAN in VASP.", "check_against_measurements": {"summary": "Barriers for holes were compared with 18 photoemission values from three groups, mostly of simple oxides on GaN. A change of insulator within one group's values was 0.63 eV off, against 1.03 eV for predicting no change, but among the metal oxides alone it was hardly better than predicting no change. Barriers for electrons failed the same check (1.6 eV off, no better than no change), and oxynitrides, the interface's own dipole and the other properties are unchecked.", "properties": {"barrier for holes": {"bar": "missed, with an error in a change of 0.63 eV, where 0.5 was allowed and predicting no change gives 1.03", "least_change_taken_as_resolved": "0.65 eV"}}, "failed": {"barrier for electrons": "an error in a change of 1.63 eV, against a bar of 0.50 and 1.60 for predicting no change"}}, "known_limit": "Against 12 measured cases on GaN and SiC, ten of this method's conduction edges were within about 0.8 eV, as often high as low. MgO's was about 3 eV too low, and that of an oxide of Al and Ti 1.5 eV too high. So a change in the barrier for electrons between insulators was no better than predicting none.", "caveats": ["By our own rule, a cell is partly crystallised if its cations' strongest Bragg peak is over half a perfect crystal's. Glassy ones have 0.15 to 0.4 of it, and some lie between.", "The hybrid's gaps of these glasses can miss those of real films by about 2 eV either way. Silica's is 9.9 eV against a measured 8.9 (Afanas'ev and Stesmans, 2000), and MgO's barriers on GaN are 2.3 eV for holes and 0.1 for electrons, against a measured 1.2 and 2.8 (Supardan and colleagues, 2019)."], "quench_ps": 13.8, "partly_crystallised": false, "density_g_cm3": 1.887, "optical_permittivity_zz": 1.954, "gap_ev": {"r2scan": 5.366, "hse06": 6.492, "dielectric_dependent_pbe0": 10.063, "dielectric_dependent_pbe0_with_vibrations": 9.554}, "cations": {"Ca": {"anions_around": 6.333, "median_bond_angstrom": 2.368}, "P": {"anions_around": 4.0, "median_bond_angstrom": 1.572}}, "largest_force_left_ev_angstrom": 0.278, "structure_from_learned_potential": {"lattice_angstrom": [[13.241, 0.0, 0.0], [0.0, 13.241, 0.0], [0.0, 0.0, 13.241]], "sites_fractional": [["Ca", 0.5502, 0.3853, 0.7145], ["O", 0.5174, 0.639, 0.9353], ["O", 0.5472, 0.6127, 0.4589], ["O", 0.0046, 0.3423, 0.2215], ["P", 0.4983, 0.6745, 0.1811], ["O", 0.4596, 0.464, 0.3739], ["O", 0.6348, 0.8037, 0.7613], ["O", 0.9579, 0.2504, 0.3912], ["O", 0.1091, 0.0769, 0.59], ["O", 0.9519, 0.0174, 0.2169], ["O", 0.9187, 0.5839, 0.9761], ["O", 0.5275, 0.2794, 0.0702], ["P", 0.2493, 0.9948, 0.2863], ["O", 0.5564, 0.5878, 0.2661], ["P", 0.3949, 0.0364, 0.6201], ["O", 0.2225, 0.4261, 0.8863], ["O", 0.0808, 0.3172, 0.8335], ["O", 0.53, 0.4596, 0.9987], ["O", 0.6164, 0.205, 0.7163], ["O", 0.4364, 0.2746, 0.4245], ["O", 0.9365, 0.2124, 0.9036], ["O", 0.8112, 0.5714, 0.3414], ["O", 0.0696, 0.5744, 0.1005], ["O", 0.724, 0.1019, 0.8424], ["O", 0.9745, 0.216, 0.7128], ["O", 0.7888, 0.0566, 0.1205], ["P", 0.4166, 0.3848, 0.4617], ["O", 0.2869, 0.9929, 0.5975], ["P", 0.78, 0.9995, 0.8749], ["O", 0.2811, 0.2034, 0.5239], ["P", 0.5498, 0.5366, 0.367], ["O", 0.877, 0.0347, 0.9286], ["O", 0.3125, 0.9868, 0.1976], ["O", 0.0637, 0.1616, 0.2622], ["P", 0.8828, 0.0977, 0.1574], ["P", 0.456, 0.9739, 0.8197], ["O", 0.7191, 0.9274, 0.931], ["Ca", 0.6163, 0.777, 0.941], ["P", 0.1282, 0.3696, 0.933], ["O", 0.8104, 0.4231, 0.4666], ["O", 0.4571, 0.4165, 0.5594], ["O", 0.423, 0.7242, 0.2433], ["O", 0.7792, 0.6919, 0.6892], ["P", 0.9746, 0.2726, 0.8068], ["O", 0.061, 0.5812, 0.7404], ["O", 0.3005, 0.3795, 0.4417], ["P", 0.7735, 0.9729, 0.6584], ["P", 0.8598, 0.6299, 0.8818], ["O", 0.3738, 0.1305, 0.6941], ["O", 0.5821, 0.7194, 0.1224], ["O", 0.6477, 0.4729, 0.3831], ["P", 0.038, 0.5667, 0.9971], ["P", 0.9806, 0.2542, 0.2814], ["O", 0.8395, 0.4318, 0.6514], ["P", 0.699, 0.7668, 0.6777], ["O", 0.2785, 0.8468, 0.7806], ["O", 0.6268, 0.7307, 0.5808], ["P", 0.7581, 0.5171, 0.4189], ["O", 0.4633, 0.0524, 0.5374], ["O", 0.3793, 0.3497, 0.9656], ["O", 0.7465, 0.8673, 0.6185], ["O", 0.7236, 0.583, 0.5146], ["P", 0.4695, 0.5596, 0.9962], ["P", 0.8167, 0.4352, 0.7666], ["O", 0.1314, 0.9904, 0.253], ["O", 0.6662, 0.0228, 0.6824], ["O", 0.543, 0.3138, 0.8765], ["O", 0.2071, 0.0626, 0.7525], ["O", 0.9002, 0.3647, 0.817], ["P", 0.9716, 0.1074, 0.9517], ["P", 0.6179, 0.6153, 0.5599], ["O", 0.1023, 0.7705, 0.7856], ["O", 0.363, 0.0387, 0.8567], ["O", 0.8298, 0.2609, 0.5643], ["O", 0.3876, 0.4345, 0.7892], ["O", 0.2127, 0.7326, 0.6307], ["P", 0.7788, 0.359, 0.5674], ["O", 0.6694, 0.3706, 0.5835], ["P", 0.0546, 0.6678, 0.8069], ["Ca", 0.961, 0.1497, 0.5321], ["O", 0.0658, 0.0676, 0.9146], ["P", 0.5046, 0.3356, 0.9794], ["O", 0.8397, 0.0321, 0.5939], ["P", 0.3023, 0.1215, 0.7913], ["O", 0.5438, 0.0596, 0.8215], ["O", 0.2614, 0.9921, 0.3951], ["O", 0.0081, 0.034, 0.3995], ["O", 0.8201, 0.9573, 0.7695], ["P", 0.6333, 0.1072, 0.7615], ["O", 0.7646, 0.6748, 0.9134], ["O", 0.8817, 0.1927, 0.2252], ["P", 0.3415, 0.4306, 0.8896], ["O", 0.1356, 0.9069, 0.6677], ["O", 0.0907, 0.6429, 0.9213], ["O", 0.9384, 0.7031, 0.8324], ["O", 0.441, 0.9562, 0.7029], ["O", 0.7141, 0.4109, 0.7976], ["O", 0.8557, 0.5405, 0.8032], ["O", 0.4834, 0.8902, 0.8847], ["P", 0.1778, 0.0121, 0.6462], ["O", 0.5817, 0.5566, 0.6454], ["O", 0.2724, 0.2148, 0.3265], ["P", 0.2019, 0.8051, 0.7124], ["O", 0.9601, 0.1289, 0.0662], ["O", 0.4457, 0.5882, 0.1088], ["O", 0.2827, 0.2152, 0.8427], ["P", 0.3075, 0.2478, 0.4259], ["O", 0.0496, 0.4593, 0.9432], ["O", 0.36, 0.5328, 0.9525], ["P", 0.0382, 0.0513, 0.2946], ["O", 0.1416, 0.3031, 0.0179]]}, "structure_after_r2scan": {"lattice_angstrom": [[13.331, 0.349, 0.471], [0.349, 12.944, -0.153], [0.471, -0.153, 11.743]], "sites_fractional": [["Ca", 0.5477, 0.39, 0.7363], ["O", 0.4922, 0.6773, 0.9348], ["O", 0.5385, 0.6015, 0.4763], ["O", 0.9005, 0.253, 0.134], ["P", 0.4834, 0.6988, 0.2208], ["O", 0.447, 0.4665, 0.3715], ["O", 0.6309, 0.8263, 0.7723], ["O", 0.919, 0.1867, 0.3415], ["O", 0.1061, 0.019, 0.5782], ["O", 0.0855, 0.9737, 0.1625], ["O", 0.8862, 0.566, 0.0188], ["O", 0.4944, 0.3493, 0.146], ["P", 0.322, 0.1505, 0.1933], ["O", 0.5516, 0.5911, 0.2606], ["P", 0.3961, 0.9828, 0.6068], ["O", 0.2085, 0.4547, 0.9138], ["O", 0.0915, 0.3394, 0.8298], ["O", 0.5076, 0.498, 0.0079], ["O", 0.5605, 0.2071, 0.719], ["O", 0.4113, 0.2838, 0.4052], ["O", 0.9783, 0.2005, 0.887], ["O", 0.7954, 0.5458, 0.2941], ["O", 0.004, 0.5514, 0.1845], ["O", 0.6901, 0.1179, 0.8428], ["O", 0.0166, 0.2389, 0.6748], ["O", 0.9419, 0.8834, 0.0713], ["P", 0.3917, 0.3943, 0.4788], ["O", 0.2885, 0.9532, 0.578], ["P", 0.7557, 0.0209, 0.8832], ["O", 0.2596, 0.1831, 0.4801], ["P", 0.5397, 0.5275, 0.3671], ["O", 0.847, 0.0753, 0.9295], ["O", 0.3763, 0.1581, 0.0835], ["O", 0.0638, 0.1656, 0.1895], ["P", 0.9828, 0.9804, 0.1021], ["P", 0.4395, 0.9735, 0.8397], ["O", 0.7046, 0.9541, 0.9635], ["Ca", 0.6052, 0.7985, 0.9685], ["P", 0.1276, 0.3746, 0.951], ["O", 0.8074, 0.4024, 0.4399], ["O", 0.4641, 0.395, 0.5673], ["O", 0.4215, 0.738, 0.3208], ["O", 0.7813, 0.703, 0.6924], ["P", 0.0001, 0.2817, 0.7903], ["O", 0.0726, 0.5923, 0.7844], ["O", 0.2851, 0.4245, 0.4876], ["P", 0.7723, 0.9781, 0.6356], ["P", 0.8412, 0.6254, 0.9159], ["O", 0.378, 0.0994, 0.6568], ["O", 0.5587, 0.7545, 0.1508], ["O", 0.6376, 0.4558, 0.3708], ["P", 0.9972, 0.552, 0.0633], ["P", 0.9391, 0.1816, 0.2159], ["O", 0.8376, 0.4299, 0.6446], ["P", 0.6973, 0.7769, 0.6776], ["O", 0.2211, 0.9043, 0.9055], ["O", 0.6254, 0.7294, 0.5831], ["P", 0.7487, 0.497, 0.3914], ["O", 0.4775, 0.9684, 0.5198], ["O", 0.3605, 0.3849, 0.0045], ["O", 0.7385, 0.8719, 0.5968], ["O", 0.7208, 0.5715, 0.5018], ["P", 0.4432, 0.6016, 0.007], ["P", 0.8178, 0.4314, 0.7769], ["O", 0.2329, 0.0726, 0.1878], ["O", 0.673, 0.0531, 0.6456], ["O", 0.5341, 0.3191, 0.924], ["O", 0.2092, 0.0625, 0.7445], ["O", 0.9082, 0.3606, 0.82], ["P", 0.9642, 0.08, 0.886], ["P", 0.6186, 0.61, 0.5702], ["O", 0.0838, 0.7825, 0.8681], ["O", 0.3592, 0.0662, 0.8629], ["O", 0.8439, 0.2476, 0.5621], ["O", 0.3808, 0.449, 0.7984], ["O", 0.2637, 0.7289, 0.7902], ["P", 0.7838, 0.3456, 0.5607], ["O", 0.6746, 0.3542, 0.5886], ["P", 0.0434, 0.6737, 0.8688], ["Ca", 0.9823, 0.1308, 0.5108], ["O", 0.9904, 0.0253, 0.7784], ["P", 0.4835, 0.3723, 0.0268], ["O", 0.8545, 0.0181, 0.5652], ["P", 0.3028, 0.1279, 0.7669], ["O", 0.5401, 0.0284, 0.8002], ["O", 0.3806, 0.1164, 0.3034], ["O", 0.1036, 0.0559, 0.3591], ["O", 0.7963, 0.9651, 0.7664], ["P", 0.6095, 0.111, 0.7494], ["O", 0.7416, 0.6735, 0.9462], ["O", 0.9132, 0.0598, 0.1769], ["P", 0.3265, 0.4593, 0.9108], ["O", 0.1593, 0.878, 0.7096], ["O", 0.0565, 0.6387, 0.9986], ["O", 0.9226, 0.7029, 0.8782], ["O", 0.4115, 0.9212, 0.7242], ["O", 0.7194, 0.4016, 0.8226], ["O", 0.849, 0.5413, 0.8151], ["O", 0.4576, 0.9066, 0.9338], ["P", 0.1813, 0.9784, 0.6503], ["O", 0.5931, 0.5564, 0.6751], ["O", 0.2715, 0.2488, 0.2685], ["P", 0.1996, 0.8198, 0.8274], ["O", 0.0194, 0.0472, 0.9917], ["O", 0.4144, 0.6377, 0.1345], ["O", 0.2822, 0.236, 0.7947], ["P", 0.3252, 0.2107, 0.3829], ["O", 0.0338, 0.4472, 0.9954], ["O", 0.3362, 0.5714, 0.9686], ["P", 0.1205, 0.0692, 0.2365], ["O", 0.1575, 0.292, 0.0233]]}, "run_times": ["r²SCAN and HSE06 on the channel's crystal in our DFT code (4 atoms): 11 s on 16 vCPUs (Intel Xeon).", "melt, quench and vibrations of the glass with PET-MAD, 6 runs (111 atoms): 1,485 to 1,646 s each on 4 vCPUs (Intel Xeon).", "r²SCAN relaxation of the glass in our DFT code, 6 runs (111 atoms): 611 to 1,165 s each on 16 vCPUs (Intel Xeon).", "levels of the glass in our DFT code, once with HSE06 and twice with dielectric-dependent PBE0, 6 runs (111 atoms): 354 to 525 s each on 16 vCPUs (Intel Xeon).", "melt and quench of the insulator on the channel with PET-MAD, 10 runs (288 atoms): 672 to 2,153 s each on 16 vCPUs (AMD EPYC, Intel Xeon).", "r²SCAN relaxation of the stack in our DFT code, 10 runs (378 atoms): 727 to 1,660 s each on 16 vCPUs (Intel Xeon)."]}